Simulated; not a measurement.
{"material": "amorphous Ta₀.₈Zn₀.₂O₂.₂ on GaN", "family": "amorphous insulators on GaN and silicon carbide", "design": {"channel": "GaN", "host": "Ta", "guest": "Zn", "share": 0.2, "nitrogen": 0}, "what": "one periodic stack of amorphous Ta₀.₈Zn₀.₂O₂.₂ and GaN(0001), with two interfaces", "formula": "Ga120Ta28Zn7H18N120O86", "method": "Quenched from the melt with the learned potential PET-MAD, and partly relaxed in r²SCAN with the channel's inner planes held. The barriers use this stack's line-up, HSE06 edges for the channel, and dielectric-dependent PBE0 edges for the vibrating glass. The channel is two mirrored halves, whose backs are capped with hydrogen and face each other across a gap.", "check_against_measurements": {"summary": "Barriers for holes were compared with 18 photoemission values from three groups, mostly of simple oxides on GaN. A change of insulator within one group's values was 0.63 eV off, against 1.03 eV for predicting no change, but among the metal oxides alone it was hardly better than predicting no change. Barriers for electrons failed the same check (1.6 eV off, no better than no change), and oxynitrides, the interface's own dipole and the other properties are unchecked.", "properties": {"barrier for holes": {"bar": "missed, with an error in a change of 0.63 eV, where 0.5 was allowed and predicting no change gives 1.03", "least_change_taken_as_resolved": "0.65 eV"}}, "failed": {"barrier for electrons": "an error in a change of 1.63 eV, against a bar of 0.50 and 1.60 for predicting no change"}}, "known_limit": "Against 12 measured cases on GaN and SiC, ten of this method's conduction edges were within about 0.8 eV, as often high as low. MgO's was about 3 eV too low, and that of an oxide of Al and Ti 1.5 eV too high. So a change in the barrier for electrons between insulators was no better than predicting none.", "caveats": ["By our own rule, a cell is partly crystallised if its cations' strongest Bragg peak is over half a perfect crystal's. Glassy ones have 0.15 to 0.4 of it, and some lie between.", "The hybrid's gaps of these glasses can miss those of real films by about 2 eV either way. Silica's is 9.9 eV against a measured 8.9 (Afanas'ev and Stesmans, 2000), and MgO's barriers on GaN are 2.3 eV for holes and 0.1 for electrons, against a measured 1.2 and 2.8 (Supardan and colleagues, 2019)."], "against_photoemission": "This very pair wasn't compared. In the check's Ta₂O₅ on GaN, the insulator's conduction edge over the channel's valence edge is 0.78 eV above one group's measured value, and the barrier for holes is 0.44 eV above one group's measured value. This design may miss by another amount.", "quench_ps": 13.8, "partly_crystallised": false, "strongest_bragg_peak_of_the_cations": 0.312, "barriers_ev": {"electrons": 1.506, "holes": 0.999}, "r2scan_gap_at_one_k_point_ev": 2.412, "largest_force_left_ev_angstrom": 0.103, "structure_from_learned_potential": {"lattice_angstrom": [[9.567, 5.524, 0.0], [-9.567, 5.524, 0.0], [0.0, 0.0, 47.124]], "sites_fractional": [["Ga", 0.9945, 0.4997, 0.595], ["Ga", 0.1603, 0.8286, 0.5957], ["Ga", 0.9993, 0.9995, 0.594], ["Ga", 0.1651, 0.3369, 0.5932], ["Ga", 0.3312, 0.6674, 0.5961], ["Ga", 0.3378, 0.1723, 0.5938], ["Ga", 0.5005, 0.5075, 0.597], ["Ga", 0.6617, 0.8334, 0.5959], ["Ga", 0.4949, 0.999, 0.5953], ["Ga", 0.6679, 0.3356, 0.5956], ["Ga", 0.8275, 0.6679, 0.5936], ["Ga", 0.8296, 0.1685, 0.5957], ["N", 0.1641, 0.6642, 0.5819], ["N", 0.3262, 0.999, 0.5824], ["N", 0.1669, 0.1691, 0.5816], ["N", 0.3328, 0.5014, 0.5817], ["N", 0.4957, 0.8341, 0.5816], ["N", 0.5026, 0.3399, 0.5822], ["N", 0.664, 0.6699, 0.5811], ["N", 0.8318, 0.0016, 0.5832], ["N", 0.662, 0.1657, 0.5818], ["N", 0.8314, 0.5023, 0.581], ["N", 0.9971, 0.8335, 0.5813], ["N", 0.9969, 0.3343, 0.5818], ["Ga", 0.1669, 0.6662, 0.5405], ["Ga", 0.3321, 0.9994, 0.5405], ["Ga", 0.167, 0.167, 0.54], ["Ga", 0.3343, 0.5009, 0.5404], ["Ga", 0.4994, 0.8332, 0.5405], ["Ga", 0.5012, 0.3352, 0.5406], ["Ga", 0.6658, 0.6668, 0.5402], ["Ga", 0.8325, 0.9999, 0.5408], ["Ga", 0.6658, 0.1665, 0.5404], ["Ga", 0.8331, 0.5, 0.54], ["Ga", 0.9999, 0.8331, 0.54], ["Ga", 0.9993, 0.3336, 0.5401], ["N", 0.0, 0.5, 0.5267], ["N", 0.1667, 0.8333, 0.5267], ["N", 0.0, 0.0, 0.5267], ["N", 0.1667, 0.3333, 0.5267], ["N", 0.3333, 0.6667, 0.5267], ["N", 0.3333, 0.1667, 0.5267], ["N", 0.5, 0.5, 0.5267], ["N", 0.6667, 0.8333, 0.5267], ["N", 0.5, 0.0, 0.5267], ["N", 0.6667, 0.3333, 0.5267], ["N", 0.8333, 0.6667, 0.5267], ["N", 0.8333, 0.1667, 0.5267], ["Ga", 0.0, 0.5, 0.4852], ["Ga", 0.1667, 0.8333, 0.4852], ["Ga", 0.0, 0.0, 0.4852], ["Ga", 0.1667, 0.3333, 0.4852], ["Ga", 0.3333, 0.6667, 0.4852], ["Ga", 0.3333, 0.1667, 0.4852], ["Ga", 0.5, 0.5, 0.4852], ["Ga", 0.6667, 0.8333, 0.4852], ["Ga", 0.5, 0.0, 0.4852], ["Ga", 0.6667, 0.3333, 0.4852], ["Ga", 0.8333, 0.6667, 0.4852], ["Ga", 0.8333, 0.1667, 0.4852], ["N", 0.1667, 0.6667, 0.4716], ["N", 0.3333, 1.0, 0.4716], ["N", 0.1667, 0.1667, 0.4716], ["N", 0.3333, 0.5, 0.4716], ["N", 0.5, 0.8333, 0.4716], ["N", 0.5, 0.3333, 0.4716], ["N", 0.6667, 0.6667, 0.4716], ["N", 0.8333, 1.0, 0.4716], ["N", 0.6667, 0.1667, 0.4716], ["N", 0.8333, 0.5, 0.4716], ["N", 0.0, 0.8333, 0.4716], ["N", 1.0, 0.3333, 0.4716], ["Ga", 0.1667, 0.6667, 0.4301], ["Ga", 0.3333, 1.0, 0.4301], ["Ga", 0.1667, 0.1667, 0.4301], ["Ga", 0.3333, 0.5, 0.4301], ["Ga", 0.5, 0.8333, 0.4301], ["Ga", 0.5, 0.3333, 0.4301], ["Ga", 0.6667, 0.6667, 0.4301], ["Ga", 0.8333, 1.0, 0.4301], ["Ga", 0.6667, 0.1667, 0.4301], ["Ga", 0.8333, 0.5, 0.4301], ["Ga", 0.0, 0.8333, 0.4301], ["Ga", 1.0, 0.3333, 0.4301], ["N", 0.0, 0.5, 0.4165], ["N", 0.1667, 0.8333, 0.4165], ["N", 0.0, 0.0, 0.4165], ["N", 0.1667, 0.3333, 0.4165], ["N", 0.3333, 0.6667, 0.4165], ["N", 0.3333, 0.1667, 0.4165], ["N", 0.5, 0.5, 0.4165], ["N", 0.6667, 0.8333, 0.4165], ["N", 0.5, 0.0, 0.4165], ["N", 0.6667, 0.3333, 0.4165], ["N", 0.8333, 0.6667, 0.4165], ["N", 0.8333, 0.1667, 0.4165], ["Ga", 0.0, 0.5, 0.3749], ["Ga", 0.1667, 0.8333, 0.3749], ["Ga", 0.0, 0.0, 0.3749], ["Ga", 0.1667, 0.3333, 0.3749], ["Ga", 0.3333, 0.6667, 0.3749], ["Ga", 0.3333, 0.1667, 0.3749], ["Ga", 0.5, 0.5, 0.3749], ["Ga", 0.6667, 0.8333, 0.3749], ["Ga", 0.5, 0.0, 0.3749], ["Ga", 0.6667, 0.3333, 0.3749], ["Ga", 0.8333, 0.6667, 0.3749], ["Ga", 0.8333, 0.1667, 0.3749], ["N", 0.1667, 0.6667, 0.3614], ["N", 0.3333, 1.0, 0.3614], ["N", 0.1667, 0.1667, 0.3614], ["N", 0.3333, 0.5, 0.3614], ["N", 0.5, 0.8333, 0.3614], ["N", 0.5, 0.3333, 0.3614], ["N", 0.6667, 0.6667, 0.3614], ["N", 0.8333, 1.0, 0.3614], ["N", 0.6667, 0.1667, 0.3614], ["N", 0.8333, 0.5, 0.3614], ["N", 0.0, 0.8333, 0.3614], ["N", 1.0, 0.3333, 0.3614], ["H", 0.3333, 1.0, 0.3397], ["H", 0.1667, 0.1667, 0.3397], ["H", 0.3333, 0.5, 0.3397], ["H", 0.5, 0.8333, 0.3397], ["H", 0.6667, 0.6667, 0.3397], ["H", 0.6667, 0.1667, 0.3397], ["H", 0.8333, 0.5, 0.3397], ["H", 0.0, 0.8333, 0.3397], ["H", 1.0, 0.3333, 0.3397], ["Ga", 0.0031, 0.5068, 0.999], ["Ga", 0.1726, 0.8372, 0.9984], ["Ga", 0.0032, 0.0034, 0.002], ["Ga", 0.1727, 0.3381, 0.0014], ["Ga", 0.3377, 0.6746, 0.9998], ["Ga", 0.3376, 0.1691, 0.9991], ["Ga", 0.5012, 0.5013, 0.9998], ["Ga", 0.6719, 0.8378, 0.0011], ["Ga", 0.4986, 0.0025, 0.0008], ["Ga", 0.6671, 0.3322, 0.9992], ["Ga", 0.8379, 0.6714, 0.9992], ["Ga", 0.836, 0.1705, 0.0025], ["N", 0.1698, 0.6701, 0.0137], ["N", 0.3327, 0.0032, 0.0143], ["N", 0.1719, 0.1705, 0.0139], ["N", 0.3367, 0.5067, 0.0133], ["N", 0.5057, 0.8389, 0.0138], ["N", 0.5029, 0.3358, 0.0135], ["N", 0.6687, 0.667, 0.0131], ["N", 0.8371, 0.0043, 0.0152], ["N", 0.6678, 0.1673, 0.014], ["N", 0.8323, 0.5011, 0.0126], ["N", 0.0048, 0.8363, 0.0135], ["N", 0.0057, 0.3411, 0.0135], ["Ga", 0.1671, 0.6673, 0.0547], ["Ga", 0.3325, 0.0002, 0.0551], ["Ga", 0.168, 0.1671, 0.0552], ["Ga", 0.3342, 0.5015, 0.0549], ["Ga", 0.5008, 0.8342, 0.0551], ["Ga", 0.5003, 0.3333, 0.0547], ["Ga", 0.6671, 0.6662, 0.0547], ["Ga", 0.8337, 0.0003, 0.0558], ["Ga", 0.6663, 0.1666, 0.0552], ["Ga", 0.8329, 0.4999, 0.0544], ["Ga", 0.0012, 0.8333, 0.0548], ["Ga", 0.0013, 0.3353, 0.0551], ["N", 0.0, 0.5, 0.0687], ["N", 0.1667, 0.8333, 0.0687], ["N", 0.0, 0.0, 0.0687], ["N", 0.1667, 0.3333, 0.0687], ["N", 0.3333, 0.6667, 0.0687], ["N", 0.3333, 0.1667, 0.0687], ["N", 0.5, 0.5, 0.0687], ["N", 0.6667, 0.8333, 0.0687], ["N", 0.5, 0.0, 0.0687], ["N", 0.6667, 0.3333, 0.0687], ["N", 0.8333, 0.6667, 0.0687], ["N", 0.8333, 0.1667, 0.0687], ["Ga", 0.0, 0.5, 0.1102], ["Ga", 0.1667, 0.8333, 0.1102], ["Ga", 0.0, 0.0, 0.1102], ["Ga", 0.1667, 0.3333, 0.1102], ["Ga", 0.3333, 0.6667, 0.1102], ["Ga", 0.3333, 0.1667, 0.1102], ["Ga", 0.5, 0.5, 0.1102], ["Ga", 0.6667, 0.8333, 0.1102], ["Ga", 0.5, 0.0, 0.1102], ["Ga", 0.6667, 0.3333, 0.1102], ["Ga", 0.8333, 0.6667, 0.1102], ["Ga", 0.8333, 0.1667, 0.1102], ["N", 0.1667, 0.6667, 0.1238], ["N", 0.3333, 1.0, 0.1238], ["N", 0.1667, 0.1667, 0.1238], ["N", 0.3333, 0.5, 0.1238], ["N", 0.5, 0.8333, 0.1238], ["N", 0.5, 0.3333, 0.1238], ["N", 0.6667, 0.6667, 0.1238], ["N", 0.8333, 1.0, 0.1238], ["N", 0.6667, 0.1667, 0.1238], ["N", 0.8333, 0.5, 0.1238], ["N", 0.0, 0.8333, 0.1238], ["N", 1.0, 0.3333, 0.1238], ["Ga", 0.1667, 0.6667, 0.1653], ["Ga", 0.3333, 1.0, 0.1653], ["Ga", 0.1667, 0.1667, 0.1653], ["Ga", 0.3333, 0.5, 0.1653], ["Ga", 0.5, 0.8333, 0.1653], ["Ga", 0.5, 0.3333, 0.1653], ["Ga", 0.6667, 0.6667, 0.1653], ["Ga", 0.8333, 1.0, 0.1653], ["Ga", 0.6667, 0.1667, 0.1653], ["Ga", 0.8333, 0.5, 0.1653], ["Ga", 0.0, 0.8333, 0.1653], ["Ga", 1.0, 0.3333, 0.1653], ["N", 0.0, 0.5, 0.1789], ["N", 0.1667, 0.8333, 0.1789], ["N", 0.0, 0.0, 0.1789], ["N", 0.1667, 0.3333, 0.1789], ["N", 0.3333, 0.6667, 0.1789], ["N", 0.3333, 0.1667, 0.1789], ["N", 0.5, 0.5, 0.1789], ["N", 0.6667, 0.8333, 0.1789], ["N", 0.5, 0.0, 0.1789], ["N", 0.6667, 0.3333, 0.1789], ["N", 0.8333, 0.6667, 0.1789], ["N", 0.8333, 0.1667, 0.1789], ["Ga", 0.0, 0.5, 0.2205], ["Ga", 0.1667, 0.8333, 0.2205], ["Ga", 0.0, 0.0, 0.2205], ["Ga", 0.1667, 0.3333, 0.2205], ["Ga", 0.3333, 0.6667, 0.2205], ["Ga", 0.3333, 0.1667, 0.2205], ["Ga", 0.5, 0.5, 0.2205], ["Ga", 0.6667, 0.8333, 0.2205], ["Ga", 0.5, 0.0, 0.2205], ["Ga", 0.6667, 0.3333, 0.2205], ["Ga", 0.8333, 0.6667, 0.2205], ["Ga", 0.8333, 0.1667, 0.2205], ["N", 0.1667, 0.6667, 0.234], ["N", 0.3333, 1.0, 0.234], ["N", 0.1667, 0.1667, 0.234], ["N", 0.3333, 0.5, 0.234], ["N", 0.5, 0.8333, 0.234], ["N", 0.5, 0.3333, 0.234], ["N", 0.6667, 0.6667, 0.234], ["N", 0.8333, 1.0, 0.234], ["N", 0.6667, 0.1667, 0.234], ["N", 0.8333, 0.5, 0.234], ["N", 0.0, 0.8333, 0.234], ["N", 1.0, 0.3333, 0.234], ["H", 0.3333, 1.0, 0.2557], ["H", 0.1667, 0.1667, 0.2557], ["H", 0.3333, 0.5, 0.2557], ["H", 0.5, 0.8333, 0.2557], ["H", 0.6667, 0.6667, 0.2557], ["H", 0.6667, 0.1667, 0.2557], ["H", 0.8333, 0.5, 0.2557], ["H", 0.0, 0.8333, 0.2557], ["H", 1.0, 0.3333, 0.2557], ["O", 0.6784, 0.3477, 0.6344], ["Zn", 0.4132, 0.4688, 0.7116], ["O", 0.3703, 0.4729, 0.9071], ["O", 0.0812, 0.3036, 0.8516], ["O", 0.2297, 0.7371, 0.8318], ["O", 0.5405, 0.6971, 0.8557], ["O", 0.0128, 0.2895, 0.9103], ["O", 0.1098, 0.7682, 0.6328], ["O", 0.5535, 0.7272, 0.756], ["O", 0.3627, 0.719, 0.9618], ["O", 0.6275, 0.811, 0.6337], ["O", 0.533, 0.0106, 0.9158], ["O", 0.2097, 0.9852, 0.7793], ["Ta", 0.3496, 0.3386, 0.9355], ["O", 0.6987, 0.7319, 0.9115], ["Zn", 0.9497, 0.1282, 0.7739], ["O", 0.8085, 0.4818, 0.6819], ["O", 0.0394, 0.0152, 0.6335], ["Ta", 0.1129, 0.942, 0.6991], ["O", 0.6775, 0.3227, 0.7932], ["O", 0.0055, 0.0128, 0.8698], ["Zn", 0.6956, 0.1704, 0.8079], ["O", 0.6386, 0.9678, 0.8181], ["O", 0.5984, 0.179, 0.6741], ["Ta", 0.6896, 0.1146, 0.7296], ["Ta", 0.4221, 0.8531, 0.8267], ["Ta", 0.1781, 0.177, 0.6492], ["O", 0.3063, 0.4929, 0.74], ["O", 0.8258, 0.6686, 0.6335], ["O", 0.6968, 0.9517, 0.7164], ["O", 0.6353, 0.2016, 0.846], ["Ta", 0.6273, 0.1022, 0.8769], ["Ta", 0.6605, 0.6207, 0.8379], ["O", 0.4874, 0.0166, 0.7217], ["Ta", 0.0395, 0.7115, 0.8419], ["O", 0.2752, 0.9864, 0.6754], ["O", 0.6039, 0.5263, 0.8743], ["Zn", 0.1819, 0.4917, 0.6576], ["O", 0.9035, 0.2531, 0.8027], ["Ta", 0.4964, 0.6885, 0.6605], ["O", 0.015, 0.863, 0.9188], ["Ta", 0.3555, 0.8349, 0.9344], ["O", 0.4544, 0.7252, 0.8025], ["Ta", 0.1646, 0.0006, 0.8916], ["O", 0.4663, 0.9335, 0.8628], ["O", 0.3561, 0.2276, 0.8051], ["O", 0.7123, 0.8424, 0.9635], ["Ta", 0.8426, 0.8487, 0.9375], ["O", 0.9955, 0.5372, 0.961], ["Ta", 0.5269, 0.3344, 0.7837], ["O", 0.8837, 0.0238, 0.9168], ["Ta", 0.9811, 0.159, 0.8798], ["O", 0.3485, 0.2102, 0.6342], ["O", 0.5622, 0.4908, 0.8105], ["Ta", 0.6875, 0.4558, 0.7171], ["O", 0.02, 0.7562, 0.6866], ["O", 0.9594, 0.4865, 0.6349], ["O", 0.8679, 0.191, 0.9639], ["O", 0.9938, 0.0175, 0.9628], ["Ta", 0.4515, 0.9954, 0.6722], ["O", 0.872, 0.7102, 0.96], ["O", 0.7293, 0.7827, 0.813], ["O", 0.775, 0.6458, 0.7275], ["Zn", 0.5467, 0.3889, 0.6524], ["Ta", 0.5188, 0.648, 0.8946], ["O", 0.8162, 0.9115, 0.7625], ["Ta", 0.0538, 0.3954, 0.8202], ["O", 0.1599, 0.1419, 0.688], ["O", 0.3456, 0.5198, 0.6792], ["O", 0.2008, 0.9322, 0.7301], ["O", 0.4577, 0.0022, 0.9627], ["O", 0.4599, 0.9867, 0.6334], ["Ta", 0.747, 0.8153, 0.7233], ["O", 0.1525, 0.3195, 0.6339], ["O", 0.823, 0.1951, 0.634], ["Zn", 0.9946, 0.3121, 0.7122], ["O", 0.4466, 0.7531, 0.9091], ["Ta", 0.0145, 0.6723, 0.9345], ["O", 0.1778, 0.3129, 0.961], ["O", 0.875, 0.5644, 0.9093], ["O", 0.1835, 0.8255, 0.9598], ["O", 0.6591, 0.2525, 0.9025], ["O", 0.7156, 0.3121, 0.7311], ["Ta", 0.512, 0.1646, 0.935], ["O", 0.8024, 0.1924, 0.6937], ["O", 0.3063, 0.7648, 0.7557], ["O", 0.1983, 0.4982, 0.7933], ["O", 0.1011, 0.8108, 0.8744], ["Ta", 0.9525, 0.643, 0.6533], ["O", 0.4844, 0.3125, 0.9161], ["Ta", 0.0002, 0.1814, 0.9426], ["O", 0.8365, 0.6346, 0.8422], ["O", 0.4557, 0.1645, 0.7601], ["O", 0.6185, 0.7056, 0.6928], ["O", 0.7957, 0.0994, 0.8705], ["O", 0.3259, 0.6436, 0.6347], ["Zn", 0.6909, 0.4438, 0.8965], ["O", 0.6426, 0.2854, 0.9612], ["O", 0.9301, 0.9186, 0.7089], ["O", 0.0606, 0.1164, 0.8031], ["Ta", 0.3491, 0.9734, 0.7588], ["O", 0.6619, 0.0382, 0.7674], ["O", 0.992, 0.5087, 0.8344], ["Ta", 0.1857, 0.0624, 0.814], ["O", 0.2445, 0.0708, 0.8542], ["O", 0.3563, 0.1863, 0.9596], ["Ta", 0.6594, 0.8631, 0.7873], ["O", 0.466, 0.4745, 0.9614], ["O", 0.4625, 0.8311, 0.6776], ["Ta", 0.3468, 0.6289, 0.7666], ["O", 0.1711, 0.171, 0.9115], ["O", 0.016, 0.4078, 0.6791], ["O", 0.5278, 0.3998, 0.6937], ["O", 0.4117, 0.9633, 0.7984], ["O", 0.5098, 0.5271, 0.636], ["O", 0.5543, 0.4326, 0.7489], ["O", 0.0621, 0.8544, 0.8193], ["Ta", 0.8044, 0.3031, 0.6618], ["O", 0.1845, 0.7118, 0.9153], ["O", 0.9072, 0.2059, 0.7432], ["O", 0.3161, 0.019, 0.9134]]}, "structure_after_r2scan": {"lattice_angstrom": [[9.567, 5.524, 0.0], [-9.567, 5.524, 0.0], [0.0, 0.0, 47.124]], "sites_fractional": [["Ga", 0.9982, 0.4967, 0.5947], ["Ga", 0.1626, 0.8255, 0.5956], ["Ga", 0.0012, 0.9963, 0.5939], ["Ga", 0.1673, 0.3323, 0.5941], ["Ga", 0.334, 0.6639, 0.5964], ["Ga", 0.3392, 0.1683, 0.5939], ["Ga", 0.5025, 0.5024, 0.5971], ["Ga", 0.6636, 0.8294, 0.5959], ["Ga", 0.498, 0.9961, 0.5959], ["Ga", 0.6711, 0.332, 0.5953], ["Ga", 0.83, 0.6645, 0.5942], ["Ga", 0.8316, 0.1652, 0.5951], ["N", 0.1673, 0.6616, 0.5818], ["N", 0.3292, 0.9959, 0.5826], ["N", 0.1688, 0.1656, 0.5814], ["N", 0.3346, 0.4972, 0.5819], ["N", 0.4982, 0.831, 0.5818], ["N", 0.5046, 0.3357, 0.5822], ["N", 0.6663, 0.6659, 0.5813], ["N", 0.8334, 0.9979, 0.583], ["N", 0.664, 0.1624, 0.5815], ["N", 0.8347, 0.5, 0.581], ["N", 0.9988, 0.8302, 0.5813], ["N", 0.0001, 0.3313, 0.5817], ["Ga", 0.1672, 0.6658, 0.5405], ["Ga", 0.3327, 0.999, 0.5407], ["Ga", 0.1672, 0.1669, 0.54], ["Ga", 0.3342, 0.5002, 0.5406], ["Ga", 0.4995, 0.8329, 0.5407], ["Ga", 0.5013, 0.3349, 0.5407], ["Ga", 0.6663, 0.6664, 0.5403], ["Ga", 0.8327, 0.9994, 0.5408], ["Ga", 0.6658, 0.166, 0.5404], ["Ga", 0.8335, 0.5001, 0.5401], ["Ga", 0.9999, 0.8325, 0.5401], ["Ga", 0.0001, 0.3334, 0.5402], ["N", 0.0, 0.5, 0.5267], ["N", 0.1667, 0.8333, 0.5267], ["N", 0.0, 0.0, 0.5267], ["N", 0.1667, 0.3333, 0.5267], ["N", 0.3333, 0.6667, 0.5267], ["N", 0.3333, 0.1667, 0.5267], ["N", 0.5, 0.5, 0.5267], ["N", 0.6667, 0.8333, 0.5267], ["N", 0.5, 0.0, 0.5267], ["N", 0.6667, 0.3333, 0.5267], ["N", 0.8333, 0.6667, 0.5267], ["N", 0.8333, 0.1667, 0.5267], ["Ga", 0.0, 0.5, 0.4852], ["Ga", 0.1667, 0.8333, 0.4852], ["Ga", 0.0, 0.0, 0.4852], ["Ga", 0.1667, 0.3333, 0.4852], ["Ga", 0.3333, 0.6667, 0.4852], ["Ga", 0.3333, 0.1667, 0.4852], ["Ga", 0.5, 0.5, 0.4852], ["Ga", 0.6667, 0.8333, 0.4852], ["Ga", 0.5, 0.0, 0.4852], ["Ga", 0.6667, 0.3333, 0.4852], ["Ga", 0.8333, 0.6667, 0.4852], ["Ga", 0.8333, 0.1667, 0.4852], ["N", 0.1667, 0.6667, 0.4716], ["N", 0.3333, 1.0, 0.4716], ["N", 0.1667, 0.1667, 0.4716], ["N", 0.3333, 0.5, 0.4716], ["N", 0.5, 0.8333, 0.4716], ["N", 0.5, 0.3333, 0.4716], ["N", 0.6667, 0.6667, 0.4716], ["N", 0.8333, 1.0, 0.4716], ["N", 0.6667, 0.1667, 0.4716], ["N", 0.8333, 0.5, 0.4716], ["N", 0.0, 0.8333, 0.4716], ["N", 1.0, 0.3333, 0.4716], ["Ga", 0.1667, 0.6667, 0.4301], ["Ga", 0.3333, 1.0, 0.4301], ["Ga", 0.1667, 0.1667, 0.4301], ["Ga", 0.3333, 0.5, 0.4301], ["Ga", 0.5, 0.8333, 0.4301], ["Ga", 0.5, 0.3333, 0.4301], ["Ga", 0.6667, 0.6667, 0.4301], ["Ga", 0.8333, 1.0, 0.4301], ["Ga", 0.6667, 0.1667, 0.4301], ["Ga", 0.8333, 0.5, 0.4301], ["Ga", 0.0, 0.8333, 0.4301], ["Ga", 1.0, 0.3333, 0.4301], ["N", 0.0, 0.5, 0.4165], ["N", 0.1667, 0.8333, 0.4165], ["N", 0.0, 0.0, 0.4165], ["N", 0.1667, 0.3333, 0.4165], ["N", 0.3333, 0.6667, 0.4165], ["N", 0.3333, 0.1667, 0.4165], ["N", 0.5, 0.5, 0.4165], ["N", 0.6667, 0.8333, 0.4165], ["N", 0.5, 0.0, 0.4165], ["N", 0.6667, 0.3333, 0.4165], ["N", 0.8333, 0.6667, 0.4165], ["N", 0.8333, 0.1667, 0.4165], ["Ga", 0.0, 0.5, 0.3749], ["Ga", 0.1667, 0.8333, 0.3749], ["Ga", 0.0, 0.0, 0.3749], ["Ga", 0.1667, 0.3333, 0.3749], ["Ga", 0.3333, 0.6667, 0.3749], ["Ga", 0.3333, 0.1667, 0.3749], ["Ga", 0.5, 0.5, 0.3749], ["Ga", 0.6667, 0.8333, 0.3749], ["Ga", 0.5, 0.0, 0.3749], ["Ga", 0.6667, 0.3333, 0.3749], ["Ga", 0.8333, 0.6667, 0.3749], ["Ga", 0.8333, 0.1667, 0.3749], ["N", 0.1667, 0.6667, 0.3614], ["N", 0.3333, 1.0, 0.3614], ["N", 0.1667, 0.1667, 0.3614], ["N", 0.3333, 0.5, 0.3614], ["N", 0.5, 0.8333, 0.3614], ["N", 0.5, 0.3333, 0.3614], ["N", 0.6667, 0.6667, 0.3614], ["N", 0.8333, 1.0, 0.3614], ["N", 0.6667, 0.1667, 0.3614], ["N", 0.8333, 0.5, 0.3614], ["N", 0.0, 0.8333, 0.3614], ["N", 1.0, 0.3333, 0.3614], ["H", 0.3333, 1.0, 0.3397], ["H", 0.1667, 0.1667, 0.3397], ["H", 0.3333, 0.5, 0.3397], ["H", 0.5, 0.8333, 0.3397], ["H", 0.6667, 0.6667, 0.3397], ["H", 0.6667, 0.1667, 0.3397], ["H", 0.8333, 0.5, 0.3397], ["H", 0.0, 0.8333, 0.3397], ["H", 1.0, 0.3333, 0.3397], ["Ga", 0.0002, 0.5053, 0.9993], ["Ga", 0.1691, 0.8355, 0.9987], ["Ga", 0.0006, 0.0017, 0.0017], ["Ga", 0.1697, 0.3361, 0.0012], ["Ga", 0.3349, 0.6734, 0.0001], ["Ga", 0.3348, 0.1677, 0.9988], ["Ga", 0.4983, 0.4999, 0.9995], ["Ga", 0.6694, 0.8365, 0.001], ["Ga", 0.4961, 0.0012, 0.0008], ["Ga", 0.6643, 0.3308, 0.9991], ["Ga", 0.8348, 0.6698, 0.9993], ["Ga", 0.8328, 0.1689, 0.0028], ["N", 0.1672, 0.6689, 0.0139], ["N", 0.3305, 0.0023, 0.0141], ["N", 0.1696, 0.1691, 0.0137], ["N", 0.334, 0.505, 0.0131], ["N", 0.5035, 0.838, 0.0138], ["N", 0.5, 0.3345, 0.0132], ["N", 0.6658, 0.6655, 0.013], ["N", 0.8348, 0.003, 0.0151], ["N", 0.6649, 0.1663, 0.014], ["N", 0.8296, 0.4998, 0.0126], ["N", 0.0017, 0.8348, 0.0134], ["N", 0.0034, 0.3394, 0.0134], ["Ga", 0.1667, 0.6672, 0.0548], ["Ga", 0.3321, 0.0002, 0.055], ["Ga", 0.1677, 0.1668, 0.0551], ["Ga", 0.3337, 0.5012, 0.0549], ["Ga", 0.5006, 0.8343, 0.0551], ["Ga", 0.4999, 0.3332, 0.0546], ["Ga", 0.6667, 0.666, 0.0547], ["Ga", 0.8335, 0.0001, 0.0558], ["Ga", 0.6658, 0.1665, 0.0553], ["Ga", 0.8324, 0.4998, 0.0544], ["Ga", 0.0008, 0.8332, 0.0548], ["Ga", 0.0012, 0.3352, 0.0551], ["N", 0.0, 0.5, 0.0687], ["N", 0.1667, 0.8333, 0.0687], ["N", 0.0, 0.0, 0.0687], ["N", 0.1667, 0.3333, 0.0687], ["N", 0.3333, 0.6667, 0.0687], ["N", 0.3333, 0.1667, 0.0687], ["N", 0.5, 0.5, 0.0687], ["N", 0.6667, 0.8333, 0.0687], ["N", 0.5, 0.0, 0.0687], ["N", 0.6667, 0.3333, 0.0687], ["N", 0.8333, 0.6667, 0.0687], ["N", 0.8333, 0.1667, 0.0687], ["Ga", 0.0, 0.5, 0.1102], ["Ga", 0.1667, 0.8333, 0.1102], ["Ga", 0.0, 0.0, 0.1102], ["Ga", 0.1667, 0.3333, 0.1102], ["Ga", 0.3333, 0.6667, 0.1102], ["Ga", 0.3333, 0.1667, 0.1102], ["Ga", 0.5, 0.5, 0.1102], ["Ga", 0.6667, 0.8333, 0.1102], ["Ga", 0.5, 0.0, 0.1102], ["Ga", 0.6667, 0.3333, 0.1102], ["Ga", 0.8333, 0.6667, 0.1102], ["Ga", 0.8333, 0.1667, 0.1102], ["N", 0.1667, 0.6667, 0.1238], ["N", 0.3333, 1.0, 0.1238], ["N", 0.1667, 0.1667, 0.1238], ["N", 0.3333, 0.5, 0.1238], ["N", 0.5, 0.8333, 0.1238], ["N", 0.5, 0.3333, 0.1238], ["N", 0.6667, 0.6667, 0.1238], ["N", 0.8333, 1.0, 0.1238], ["N", 0.6667, 0.1667, 0.1238], ["N", 0.8333, 0.5, 0.1238], ["N", 0.0, 0.8333, 0.1238], ["N", 1.0, 0.3333, 0.1238], ["Ga", 0.1667, 0.6667, 0.1653], ["Ga", 0.3333, 1.0, 0.1653], ["Ga", 0.1667, 0.1667, 0.1653], ["Ga", 0.3333, 0.5, 0.1653], ["Ga", 0.5, 0.8333, 0.1653], ["Ga", 0.5, 0.3333, 0.1653], ["Ga", 0.6667, 0.6667, 0.1653], ["Ga", 0.8333, 1.0, 0.1653], ["Ga", 0.6667, 0.1667, 0.1653], ["Ga", 0.8333, 0.5, 0.1653], ["Ga", 0.0, 0.8333, 0.1653], ["Ga", 1.0, 0.3333, 0.1653], ["N", 0.0, 0.5, 0.1789], ["N", 0.1667, 0.8333, 0.1789], ["N", 0.0, 0.0, 0.1789], ["N", 0.1667, 0.3333, 0.1789], ["N", 0.3333, 0.6667, 0.1789], ["N", 0.3333, 0.1667, 0.1789], ["N", 0.5, 0.5, 0.1789], ["N", 0.6667, 0.8333, 0.1789], ["N", 0.5, 0.0, 0.1789], ["N", 0.6667, 0.3333, 0.1789], ["N", 0.8333, 0.6667, 0.1789], ["N", 0.8333, 0.1667, 0.1789], ["Ga", 0.0, 0.5, 0.2205], ["Ga", 0.1667, 0.8333, 0.2205], ["Ga", 0.0, 0.0, 0.2205], ["Ga", 0.1667, 0.3333, 0.2205], ["Ga", 0.3333, 0.6667, 0.2205], ["Ga", 0.3333, 0.1667, 0.2205], ["Ga", 0.5, 0.5, 0.2205], ["Ga", 0.6667, 0.8333, 0.2205], ["Ga", 0.5, 0.0, 0.2205], ["Ga", 0.6667, 0.3333, 0.2205], ["Ga", 0.8333, 0.6667, 0.2205], ["Ga", 0.8333, 0.1667, 0.2205], ["N", 0.1667, 0.6667, 0.234], ["N", 0.3333, 1.0, 0.234], ["N", 0.1667, 0.1667, 0.234], ["N", 0.3333, 0.5, 0.234], ["N", 0.5, 0.8333, 0.234], ["N", 0.5, 0.3333, 0.234], ["N", 0.6667, 0.6667, 0.234], ["N", 0.8333, 1.0, 0.234], ["N", 0.6667, 0.1667, 0.234], ["N", 0.8333, 0.5, 0.234], ["N", 0.0, 0.8333, 0.234], ["N", 1.0, 0.3333, 0.234], ["H", 0.3333, 1.0, 0.2557], ["H", 0.1667, 0.1667, 0.2557], ["H", 0.3333, 0.5, 0.2557], ["H", 0.5, 0.8333, 0.2557], ["H", 0.6667, 0.6667, 0.2557], ["H", 0.6667, 0.1667, 0.2557], ["H", 0.8333, 0.5, 0.2557], ["H", 0.0, 0.8333, 0.2557], ["H", 1.0, 0.3333, 0.2557], ["O", 0.6877, 0.3413, 0.6339], ["Zn", 0.4364, 0.4679, 0.7089], ["O", 0.3664, 0.4714, 0.9064], ["O", 0.1034, 0.2966, 0.8522], ["O", 0.2471, 0.7059, 0.8396], ["O", 0.4993, 0.6973, 0.8555], ["O", 0.0152, 0.2879, 0.9109], ["O", 0.1143, 0.7649, 0.6325], ["O", 0.5831, 0.7121, 0.7553], ["O", 0.3557, 0.7179, 0.9623], ["O", 0.6323, 0.8001, 0.6338], ["O", 0.5316, 0.0116, 0.9156], ["O", 0.2337, 0.9733, 0.7788], ["Ta", 0.3432, 0.3365, 0.9354], ["O", 0.6893, 0.7341, 0.9105], ["Zn", 0.9682, 0.1055, 0.7733], ["O", 0.8209, 0.469, 0.6812], ["O", 0.0415, 0.0077, 0.6331], ["Ta", 0.1262, 0.9237, 0.7014], ["O", 0.7177, 0.3111, 0.7933], ["O", 0.0029, 0.0007, 0.87], ["Zn", 0.7183, 0.1554, 0.8114], ["O", 0.6488, 0.9529, 0.8192], ["O", 0.607, 0.179, 0.6743], ["Ta", 0.7053, 0.0982, 0.7297], ["Ta", 0.441, 0.8168, 0.8321], ["Ta", 0.1789, 0.1638, 0.6502], ["O", 0.339, 0.4724, 0.7407], ["O", 0.8314, 0.6606, 0.634], ["O", 0.7178, 0.9349, 0.717], ["O", 0.6464, 0.2045, 0.8463], ["Ta", 0.6385, 0.1079, 0.8776], ["Ta", 0.6909, 0.6042, 0.8359], ["O", 0.5084, 0.0035, 0.7197], ["Ta", 0.0641, 0.6936, 0.8427], ["O", 0.2898, 0.9761, 0.6765], ["O", 0.607, 0.5384, 0.8721], ["Zn", 0.1847, 0.4819, 0.6575], ["O", 0.9219, 0.2262, 0.8031], ["Ta", 0.5026, 0.6785, 0.6606], ["O", 0.0068, 0.8543, 0.9187], ["Ta", 0.3478, 0.8331, 0.9349], ["O", 0.4789, 0.7041, 0.801], ["Ta", 0.1572, 0.9862, 0.8913], ["O", 0.4809, 0.941, 0.8621], ["O", 0.3872, 0.2043, 0.807], ["O", 0.7053, 0.8394, 0.9632], ["Ta", 0.834, 0.8441, 0.9372], ["O", 0.989, 0.5327, 0.9614], ["Ta", 0.5578, 0.3072, 0.7848], ["O", 0.8806, 0.0207, 0.9169], ["Ta", 0.9965, 0.1579, 0.8807], ["O", 0.3472, 0.197, 0.6342], ["O", 0.5929, 0.4731, 0.8088], ["Ta", 0.6979, 0.4333, 0.7167], ["O", 0.0353, 0.7417, 0.6868], ["O", 0.9723, 0.4814, 0.6348], ["O", 0.8564, 0.1871, 0.9639], ["O", 0.9878, 0.0136, 0.9626], ["Ta", 0.4655, 0.9892, 0.6734], ["O", 0.8639, 0.7065, 0.96], ["O", 0.7433, 0.7731, 0.8174], ["O", 0.7802, 0.6194, 0.7278], ["Zn", 0.5535, 0.3771, 0.6521], ["Ta", 0.5077, 0.6484, 0.8934], ["O", 0.8348, 0.8941, 0.765], ["Ta", 0.0721, 0.3763, 0.8192], ["O", 0.1619, 0.1184, 0.6887], ["O", 0.3486, 0.5093, 0.6788], ["O", 0.2211, 0.9074, 0.7307], ["O", 0.4536, 0.0009, 0.9627], ["O", 0.4736, 0.9829, 0.6341], ["Ta", 0.7525, 0.7917, 0.7247], ["O", 0.1566, 0.3088, 0.6345], ["O", 0.8269, 0.1858, 0.6335], ["Zn", 0.9987, 0.2876, 0.7113], ["O", 0.4391, 0.7508, 0.9101], ["Ta", 0.0067, 0.6671, 0.935], ["O", 0.1715, 0.3075, 0.9608], ["O", 0.8643, 0.5602, 0.9101], ["O", 0.1754, 0.8233, 0.9601], ["O", 0.6561, 0.2538, 0.9028], ["O", 0.7399, 0.2962, 0.7303], ["Ta", 0.5074, 0.1621, 0.9347], ["O", 0.8031, 0.1643, 0.6922], ["O", 0.3274, 0.7376, 0.7525], ["O", 0.2174, 0.4799, 0.7925], ["O", 0.0998, 0.797, 0.8749], ["Ta", 0.9601, 0.6343, 0.6531], ["O", 0.4797, 0.3118, 0.9155], ["Ta", 0.9897, 0.1775, 0.9433], ["O", 0.8559, 0.6068, 0.8414], ["O", 0.494, 0.1279, 0.7646], ["O", 0.6224, 0.6854, 0.6935], ["O", 0.8112, 0.1123, 0.8714], ["O", 0.3313, 0.6352, 0.6348], ["Zn", 0.6787, 0.4431, 0.8978], ["O", 0.6354, 0.2832, 0.9611], ["O", 0.9443, 0.8923, 0.7133], ["O", 0.0921, 0.108, 0.802], ["Ta", 0.3655, 0.9404, 0.7611], ["O", 0.669, 0.0075, 0.7669], ["O", 0.0067, 0.4883, 0.8317], ["Ta", 0.2097, 0.0471, 0.8139], ["O", 0.2471, 0.0545, 0.855], ["O", 0.3494, 0.1849, 0.959], ["Ta", 0.6745, 0.8498, 0.7879], ["O", 0.4601, 0.4723, 0.9609], ["O", 0.4728, 0.8207, 0.6774], ["Ta", 0.3683, 0.6073, 0.7664], ["O", 0.1663, 0.1661, 0.9091], ["O", 0.0174, 0.3862, 0.6789], ["O", 0.5398, 0.3856, 0.6933], ["O", 0.3997, 0.8961, 0.7993], ["O", 0.5143, 0.5154, 0.636], ["O", 0.5705, 0.3929, 0.7497], ["O", 0.0931, 0.8328, 0.8188], ["Ta", 0.8102, 0.2903, 0.6621], ["O", 0.1767, 0.7038, 0.9162], ["O", 0.9208, 0.1841, 0.7429], ["O", 0.3089, 0.0108, 0.9147]]}, "definitions": "The barrier for holes is the channel's valence edge less the insulator's, and that for electrons is the insulator's conduction edge less the channel's. By our own rule, the glass's valence edge passes over one filled level for every 20 anions, which in oxides usually puts it 0.2 to 0.7 eV under the highest, and with nitrogen can put it further. Its conduction edge passes over up to as many empty levels that are spread over fewer than ten atoms.", "run_times": ["r²SCAN and HSE06 on the channel's crystal (4 atoms): 11 s on 16 vCPUs (Intel Xeon).", "melt, quench and vibrations of the glass with PET-MAD, 6 runs (96 atoms): 1,755 to 1,874 s each on 4 vCPUs (AMD EPYC).", "r²SCAN relaxation of the glass in the DFT code, 6 runs (96 atoms): 202 to 1,377 s each on 16 vCPUs (Intel Xeon).", "levels of the glass in the DFT code, once with HSE06 and twice with dielectric-dependent PBE0, 6 runs (96 atoms): 264 to 570 s each on 16 vCPUs (Intel Xeon).", "melt and quench of the insulator on the channel with PET-MAD, 10 runs (289 atoms): 1,245 to 1,993 s each on 16 vCPUs (AMD EPYC).", "r²SCAN relaxation of the stack in the DFT code, 10 runs (379 atoms): 379 to 1,254 s each on 16 vCPUs (Intel Xeon)."]}